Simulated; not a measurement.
{"formula": "RbLiHfS3", "space_group": "Cmcm", "property": "point defect", "of": {"defect": "Mg on Li's site"}, "method": {"name": "HSE06 supercell at one k-point, with the atoms held where r²SCAN left them after a search in PBEsol, and corrected for its size", "program": "VASP 6.6.1, with our DFT code for the band gap and the permittivities, and pydefect 0.10.1 for the correction"}, "notes": ["Charges from +1 to −1 were calculated, in a supercell of 60 atoms whose images lie 10.0 Å apart. There, at one mean-value k-point, away from Γ, VASP relaxed ten defect structures with PBEsol, and then, with r²SCAN, the best at each charge that the defect held. A relaxation stops, often at its first step in the second functional, once it is predicted to gain under 4 meV more in the first or 8 meV in the second, and that gain is counted. One that runs out of steps may have up to 50 meV left. The size correction (after Kumagai and Oba) uses a static permittivity of 7 to 42 by axis.", "Only the nearest neighbours are listed, so longer bonds may be left out.", "The remaining notes are on the crystal's structure and ground state.", "The gap in r²SCAN is typically 20 to 30% too narrow, by our tests."], "caution": "Some of these results are doubtful; see the notes after them.", "values": {"host_band_gap_eV": 2.51, "stable_charges": [1, 0], "further_charges_may_be_stable": true, "transition_levels": [{"charges": "+1/0", "above_valence_band_eV": 2.5, "below_conduction_band_eV": 0.02, "kind": "shallow donor"}]}, "structure": {"cell": {"a": 3.789, "b": 14.504, "c": 9.967}, "sites": [["Rb", "4c", 0, 0.2624, 0.25], ["Li", "4c", 0, 0.5432, 0.25], ["Hf", "4a", 0, 0, 0], ["S", "4c", 0, 0.9517, 0.25], ["S", "8f", 0, 0.3837, 0.5433]], "relaxed_in": "r²SCAN", "starting_structure": "a calculated one, made by putting other elements into a structure from the Materials Project or the Crystallography Open Database and relaxing it with the learned potential PET-OMat"}, "ground_state": {"method": "r²SCAN", "program": "our DFT code", "energy_above_hull_meV_per_atom": 6, "magnetic_order": "none"}, "notes_on_the_results": {"notes": ["VASP then ran HSE06 on two of the defect's structures and on the perfect cell, with the atoms held. Those are the states that were stable in r²SCAN or might become so, and the hybrid hasn't tested any other charge. The valence-band top is the perfect cell's highest level, moved by r²SCAN's step from its k-point to the true top, and the gap of 2.5 eV is HSE06's by our DFT code. These values leave out spin–orbit coupling, which narrows the ground state's gap by 0.02 eV.", "As the Fermi level rises through the gap, the defect's charge goes from +1 to 0. (+1/0) is shallow: no deeper state of its electron was found, and a hydrogen-like model with a calculated band mass of 0.58 free-electron masses binds it by roughly 0.016 eV. No negative state was found to be stable in the gap.", "Counting from the valence-band top, the study from r²SCAN's energies, in the same gap, has (+1/0) shallow, about 0.016 eV from the conduction-band bottom by a hydrogen-like model.", "At a charge of +1, it has 4 S at 2.35 Å, where Li had 4 S at 2.32 Å.", "In HSE06 some of the charge is in a band at a charge of 0, so that state is left out.", "At a charge of −1 the extra electrons spread widely from each of the search's usual starting structures that settled in PBEsol, whose conduction band lies too low. So four distorted starting structures were relaxed again at a k-point where that band lies 0.42 eV higher. None gave a settled structure with those electrons localised in the gap. A DX centre isn't ruled out.", "These further numbers aren't settled. A state at a charge of 0 isn't counted, since some of the charge is in a band. If it is counted, then by HSE06's own states, at +1 and 0, (+1/0) lies 0.01 eV below the conduction-band bottom. The energy of so spread an electron depends on the cell. At its one k-point, the perfect crystal's lowest empty level lies 0.16 eV above the conduction-band bottom, and the electron gains up to 0.10 eV by exchange with itself.", "A shallow level's depth isn't the hybrid's own, since the model takes its mass and permittivity from the study in r²SCAN. HSE06 often makes so wide a gap too narrow, by a few tenths of an eV or, in the widest, by over 2 eV, so levels may lie further from one edge or both than is given, and one just inside the true gap may be missed.", "Another form of this crystal is 2 meV per atom lower, so this one may be unstable to a distortion that this supercell can't hold."], "on_the_method": {"known_error": "Twenty donors' levels were 0.13 eV from measured ones on average, but the eight deeper than 0.1 eV were 0.3 off and the worst 1.2."}}, "run_times": {"this_property": ["Our DFT code, r²SCAN single point (12 atoms, 48 k-points): 9 s on 4 vCPUs (AMD EPYC).", "Our DFT code, HSE06 single point with band energies (12 atoms, 48 k-points, bands at 3 k-points): 77 s on 16 vCPUs (AMD EPYC).", "Our DFT code, r²SCAN single point with band energies (12 atoms, 80 k-points, bands at 4 k-points): 11 s on 4 vCPUs (AMD EPYC).", "Our DFT code, r²SCAN DFPT Γ-point phonons, permittivity and Born charges with their ground state (12 atoms, 81 k-points, 375-point k-mesh for the density and further k-points of its own for the field's response): 87 s on 16 vCPUs (AMD EPYC).", "pydefect, finite-size charge corrections, 10 runs: 2 to 3 s each on 4 vCPUs (Intel Xeon), summing to 22 s.", "Its runs, timed or not, include those on the perfect crystal, and the semilocal search for the defect's structures."]}}